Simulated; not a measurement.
{"property": "migration barrier of a dopant or an impurity", "host": "ZrO2", "host_structure": "monoclinic", "guest": "N", "defect": "interstitial N", "charge": -3, "unpaired_electrons": 0, "choice_of_charge": "A rough first look in r²SCAN tried the charges +3, +1, −1 and −3. This one was taken as the lowest of those over part of the gap. It needn't be the stable one at a given Fermi level.", "definition": "The highest point of the lowest path that was found on which the guest can travel without end in at least one direction, counted from the defect's lowest form (a form is a relaxed local minimum), at a fixed charge and spin. As for diffusion in equilibrium, the path needn't pass through that form, though a guest that starts there has to get out of it first. The guest may take a host atom's site while that atom stays beside it (within 3.3 Å for the lowest form, unless the path has a lower one, and about 5.2 Å on the way, or 7.5 Å in the larger cell). It leaves out the energy to form the defect, and any trapping at others.", "method": "Plane-wave PAW DFT in our DFT code, on the host's r²SCAN lattice, with the supercell fixed and all atoms free. Forms were relaxed from many starts and joined by climbing-image elastic bands, in r²SCAN at 420 eV, in 96 sites with one mean-value k-point. No further hops were tried there from a form with a displaced atom over 4.7 Å from the guest. The search then went on from its low forms and hops in 240 sites with the Γ point. In all it took 154 relaxations and 114 bands in r²SCAN. r²SCAN's barrier is from single points on the deciding structures, at 520 eV with one mean-value k-point. HSE06's adds to each of those the change from r²SCAN to HSE06 in the 96-site cell, where both relaxed the forms and the bands. HSE06 had no search of its own. The barrier has no spin polarisation. Single points at 420 eV, with the searches' k-points, then tested the lowest form and the highest saddle against r²SCAN's triplet and, if that lay under 2.5 eV above, against a start with opposite spins. Warnings about magnetism can come from those. A charged cell has a uniform background, and no correction, which would nearly cancel in a barrier. There is no zero-point, thermal, spin–orbit or added dispersion term.", "known_errors": "Against measured barriers of interstitials, r²SCAN missed 13 in covalent semiconductors, mostly silicon, by 0.11 eV on average (at worst 0.75 too low); 5 of H, Li and He in TiO₂, SnO₂ and In₂O₃ by 0.42 eV on average (at worst 1.15 too low); and 10 loosely measured ones, most in nitrides, by 0.43 eV on average (at worst 1.15 too low). HSE06 did about as well. None was of a halogen or in HfO₂, ZrO₂ or Al₂O₃, and a measured barrier can include trapping or be along a harder direction. The search can miss a lower form or path. A second one, with other random starts and twice the effort, moved 3 of 97 barriers by over 0.1 eV. VASP, on the same structures, came within 0.02 eV of 18 r²SCAN barriers of closed-shell defects in hosts with a gap, on average, and 0.11 at worst.", "doubts": ["Some of these results are doubtful; see the notes after them."], "migration_barrier_eV": {"r2SCAN": 1.18, "HSE06": 1.21}, "r2SCAN_barrier_is_for_travel": "along [0 0 1]", "directions": {"about": "These are r²SCAN's as relaxed, and those by extent count from form A. Directions and planes are in the conventional cell, and stand for their equivalents, which together may span more dimensions than one path does. All but the lowest had a lighter search, and so are upper bounds.", "r2SCAN_barriers_by_extent_of_travel_eV": {"along [0 0 1]": 1.18, "within the (1 0 0) plane": 1.53, "in all three dimensions": 2.67}, "if_it_never_rests_on_a_host_site": {"r2SCAN_barrier_eV": 2.38, "from_a_form_whose_r2SCAN_energy_is_eV": 0.56, "which_is": "N between the sites, with a displaced O atom 2.5 Å from it. Nearest to the guest are 4 Zr at 2.13 to 2.20 Å and 3 O at 2.47 to 2.58 Å."}}, "path": {"about": "Structures and energies here are r²SCAN's as relaxed, before the final single points, and energies count from form A. A letter stands for all of a form's copies by symmetry, and a hop may be taken either way. Up to five of the lowest forms are listed, with those on the path. Other atoms than those named may lie well off their sites.", "forms": {"A": {"r2SCAN_energy_eV": 0.0, "is": "N on a site of O, with a displaced O atom 3.0 Å from it. Nearest to the guest are 4 Zr at 2.08 to 2.25 Å."}, "B": {"r2SCAN_energy_eV": 0.02, "is": "N on a site of O, with a displaced O atom 3.0 Å from it. Nearest to the guest are 4 Zr at 2.12 to 2.21 Å and 1 O at 2.61 Å."}, "C": {"r2SCAN_energy_eV": 0.05, "is": "N on a site of O, with a displaced O atom 3.0 Å from it. Nearest to the guest are 4 Zr at 2.12 to 2.24 Å and 1 O at 2.60 Å."}, "D": {"r2SCAN_energy_eV": 0.15, "is": "N on a site of O, with a displaced O atom 2.7 Å from it. Nearest to the guest are 4 Zr at 2.09 to 2.17 Å and 1 O at 2.55 Å."}, "E": {"r2SCAN_energy_eV": 0.3, "is": "N on a site of O, with a displaced O atom 2.7 Å from it. Nearest to the guest are 4 Zr at 2.09 to 2.22 Å."}, "F": {"r2SCAN_energy_eV": 0.44, "is": "N on a site of O, with a displaced O atom 5.2 Å from it. Nearest to the guest are 3 Zr at 1.99 to 2.11 Å."}, "G": {"r2SCAN_energy_eV": 0.56, "is": "N between the sites, with a displaced O atom 2.5 Å from it. Nearest to the guest are 4 Zr at 2.13 to 2.20 Å and 3 O at 2.47 to 2.58 Å."}, "H": {"r2SCAN_energy_eV": 0.58, "is": "N on a site of O, with a displaced O atom 4.9 Å from it. Nearest to the guest are 3 Zr at 2.01 to 2.06 Å."}, "I": {"r2SCAN_energy_eV": 0.6, "is": "N 0.6 Å from a site of O, with a displaced O atom 4.5 Å from it. Nearest to the guest are 3 Zr at 1.98 to 2.02 Å and 1 O at 2.48 Å."}, "J": {"r2SCAN_energy_eV": 0.68, "is": "N on a site of O, with a displaced O atom 2.6 Å from it. Nearest to the guest are 3 Zr at 2.00 to 2.08 Å."}, "K": {"r2SCAN_energy_eV": 0.7, "is": "N 0.5 Å from a site of O, with a displaced O atom 2.5 Å from it. Nearest to the guest are 3 Zr at 1.99 to 2.21 Å."}}, "hops": [{"hop": 1, "between": ["G", "K"], "largest_moves": "N by 1.7 Å, O by 1.4 Å and O by 1.3 Å", "r2SCAN_energies_along_it_eV": [0.56, 0.75, 0.95, 0.88, 0.9, 0.84, 0.7]}, {"hop": 2, "between": ["K", "F"], "largest_moves": "O by 1.6 Å, O by 1.3 Å and N by 0.5 Å", "r2SCAN_energies_along_it_eV": [0.7, 0.95, 1.18, 1.07, 0.85, 0.57, 0.44], "is_the_highest": true}, {"hop": 3, "between": ["F", "J"], "largest_moves": "O by 1.1 Å and O by 1.0 Å", "r2SCAN_energies_along_it_eV": [0.44, 0.61, 0.8, 0.73, 0.68]}, {"hop": 4, "between": ["H", "J"], "largest_moves": "O by 1.1 Å and O by 1.1 Å", "r2SCAN_energies_along_it_eV": [0.58, 0.69, 0.83, 0.75, 0.68]}, {"hop": 5, "between": ["I", "H"], "largest_moves": "O by 1.6 Å, O by 1.3 Å and N by 0.8 Å", "r2SCAN_energies_along_it_eV": [0.6, 0.83, 1.18, 1.07, 0.86, 0.69, 0.58]}, {"hop": 6, "between": ["G", "I"], "largest_moves": "O by 1.1 Å, O by 1.0 Å and N by 0.6 Å", "r2SCAN_energies_along_it_eV": [0.56, 0.69, 0.82, 0.71, 0.6]}], "a_sequence_of_hops_that_repeats": [1, 2, 3, 4, 5, 6], "at_the_highest_saddle": "Nearest to the guest are 3 Zr at 1.99 to 2.11 Å.", "r2SCAN_top_of_the_lowest_path_found_that_passes_through_A_as_relaxed_eV": 2.39}, "r2SCAN_as_relaxed_by_sites_in_the_supercell_eV": {"240": 1.18, "96, for the larger cell's form and saddle": 1.18}, "structures": {"about": "The cells are the host's r²SCAN ones. The atoms are those within 4.5 Å of the guest, in Å from it, as r²SCAN relaxed them. The saddle needn't lie beside the lowest form.", "space_group": "P2_1/c (14)", "conventional_cell_ang": [[5.154, 0.0, 0.0], [0.0, 5.226, 0.0], [-0.872, 0.0, 5.259]], "supercell_ang": [[-3.41, 10.451, -10.518], [3.41, 10.451, 10.518], [14.59, 0.0, 5.259]], "lowest_form": ["N 0.00 0.00 0.00", "Zr -1.49 1.01 1.05", "Zr 0.68 -1.48 1.37", "Zr 1.06 1.48 -1.18", "Zr -1.20 -0.97 -1.64", "O -0.44 -2.61 -0.22", "O 0.55 0.02 -2.66", "O -2.69 -0.27 -0.31", "O -0.37 0.02 2.71", "O -0.44 2.71 -0.19", "O 1.91 2.20 0.72", "O 2.45 -0.43 1.70", "O -1.86 0.97 -2.18", "O 2.89 0.46 -0.94", "O -2.82 -0.19 2.08", "O -0.83 2.57 2.44", "O 1.90 -3.03 0.70", "O -0.88 -2.62 2.42", "O 2.34 -2.18 -1.92", "O 0.05 2.64 -2.83", "O -3.18 2.19 0.60", "O 0.02 -2.68 -2.84", "Zr 3.62 1.10 0.98", "Zr 0.71 3.70 1.41", "Zr 1.13 -3.67 -1.21", "Zr -3.68 1.37 -1.29", "O -2.82 -2.25 -2.03", "O 1.46 -2.17 3.36", "O -1.69 -0.76 -3.88", "O 2.35 3.08 -1.90", "Zr -0.78 1.08 -4.13", "Zr -1.96 -1.06 3.72", "Zr 0.28 1.54 4.07", "Zr 1.54 -1.50 -3.83", "O -3.23 -3.01 0.69", "Zr -1.51 -4.10 0.99", "Zr 4.05 -1.07 -1.63"], "highest_saddle": ["N 0.00 0.00 0.00", "Zr -1.75 0.93 -0.20", "Zr 0.93 -1.74 -0.43", "Zr 0.59 0.42 1.98", "O -1.05 1.70 1.68", "O 2.33 -0.63 1.10", "O -0.08 -2.25 1.49", "O 0.36 -1.13 -2.55", "O -0.68 2.58 -0.90", "O 1.80 2.10 0.81", "O -2.49 -0.57 -1.63", "O -0.73 -2.86 -0.97", "O -2.89 -0.62 1.02", "O 2.67 -0.60 -1.56", "O -0.77 -0.54 3.13", "Zr 3.29 0.88 -0.17", "O 2.19 1.96 -1.81", "Zr 1.50 0.43 -3.16", "Zr -1.98 -2.09 2.36", "Zr 1.10 3.53 -0.60", "O -0.22 1.54 -3.48", "Zr -1.39 -2.15 -2.83", "O 1.96 -3.25 0.81", "O -2.97 1.99 -1.86", "O -3.44 2.08 0.82", "O 1.81 -0.59 3.69", "O 1.34 1.97 3.44", "Zr 2.92 -2.14 2.45", "O 2.22 -3.31 -1.82", "Zr -4.04 -1.67 -0.62", "Zr -1.38 3.12 -2.82"]}, "notes_on_the_results": {"doubts": ["The forms with the most distant displaced atom had only the larger supercell's lighter search, so a lower path is likelier than usual."]}, "warnings_in_any_run_including_those_set_aside": {"cutoff_below_recommended": "The cutoff of 420 eV is below the recommended 500 eV.", "changed_orbitals": "An atom's p, d or f electrons moved to other orbitals or atoms between two SCF runs.", "lost_moment": "An atom or the cell lost its initial magnetic moment.", "neb_end_point": "The first end point is at least 0.105 eV higher than another geometry on the same side of the energy maximum, so the barrier from this end point is underestimated.", "neb_electronic_states": "The barrier may be based on energies from two different electronic states."}, "run_times": ["a first look at one charge, with several r²SCAN relaxations side by side, in our DFT code (97 atoms): 569 s on 16 vCPUs (AMD EPYC).", "a stretch of the search, which is many r²SCAN relaxations and elastic bands, in our DFT code, 3 runs (97 to 241 atoms): 5,652 to 6,456 s each on 16 vCPUs (AMD EPYC, Intel Xeon).", "r²SCAN single point, in our DFT code, 2 runs (97 atoms): 30 to 71 s each on 16 vCPUs (AMD EPYC, Intel Xeon).", "r²SCAN single point, at the higher cutoff and on the finer mesh, in our DFT code, 5 runs (241 atoms): 44 to 84 s each on 16 vCPUs (Intel Xeon).", "relaxations in r²SCAN and then in HSE06, in our DFT code, 3 runs (97 atoms): 98 to 114 s each on 16 vCPUs (Intel Xeon).", "elastic bands in r²SCAN and then in HSE06, with their ends' relaxations, in our DFT code, 2 runs (97 atoms): 338 to 487 s each on 16 vCPUs (Intel Xeon).", "HSE06 single point, in our DFT code (97 atoms): 127 s on 16 vCPUs (Intel Xeon).", "r²SCAN single points that test a closed shell against spin-polarised states, in our DFT code, 3 runs (97 to 241 atoms): 56 to 143 s each on 16 vCPUs (Intel Xeon)."]}